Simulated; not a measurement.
{"conductor": "Ir (fcc)", "boundary": "Σ3 (111)[1-10] symmetric tilt boundary (the coherent twin)", "disorientation_deg": 60.0, "guest": "H", "series": ["The resistance that guests add to the Σ3 (111)[1-10] symmetric tilt boundary of Ir (fcc)", "The resistance that H adds to conductors' grain boundaries"], "method": "Landauer transmission at zero bias between two semi-infinite perfect crystals, from plane-wave PAW DFT in our DFT code, in r²SCAN, PBEsol, LAK (the meta-GGA of Lebeda, Aschebrock and Kümmel) and PBEsol+SOC (with spin–orbit coupling), all on one structure. The junction's potential comes from a slab of 70 atoms, with about 15 Å or more of each crystal, k-points that span 38 Å or more, a Gaussian smearing of 0.1 eV and no search for lower electronic states. Each crystal's potential comes from a bulk run of its own. The plane waves fade out smoothly around 570 eV in r²SCAN, 480 eV in PBEsol, 570 eV in LAK and 480 eV in PBEsol+SOC. The conductance per area, G, is averaged over the electrons' energies at 300 K, with the atoms at rest, and is summed over 1,676 inequivalent k-points in r²SCAN, which the program refined. With G₁ and G₂ the perfect crystals' ballistic conductances, the specific resistance is 1/G − (1/G₁ + 1/G₂)/2, a formula that takes the arriving electrons' directions to be randomised. 1 fΩ m² is 10⁻¹⁵ Ω m². Those sizes and methods are of the cell with 5.21 guests per nm². The clean boundary has the same cutoffs, in its own repeat.", "structure_found_by": "The clean boundary is flat, ordered and at 0 K. 3,887 trials on interatomic potentials, ranked by the learned potential PET-MAD, proposed its forms. r²SCAN relaxed the best in a periodic bicrystal, whose boundaries are about 13 Å apart, and this is the lowest that ended soundly, or the simplest that ties with it. It was then set between two perfect crystals at r²SCAN's lattice, which were held at the offset of that bicrystal's grains, and r²SCAN relaxed the 20 Å between them again, in a slab with about 7 Å or more of each. At 1.3 guests per nm², a learned potential proposed the guest's sites, r²SCAN relaxed 7 of them, and the lowest sound one was taken. Each denser cell starts from that site in a smaller repeat, with no new search, so it needn't be the lowest form at its coverage, and whether it would form wasn't calculated. Every cell was relaxed as a bicrystal with guests at one of its two boundaries, whose grains could part and slide, and then between perfect crystals as the clean one was. The guests are an ordered array, and not a random one. The dilute guest had no moment over 0.1 μB, so no cell has spin.", "tests": "On 15 ordered grain boundaries in 11 conductors, 25 Å of each crystal in the slab changed the resistance by at most 0.5%. Relaxing a region about 10 Å thicker around each of those boundaries changed its resistance by at most 2%. As a second code, SIESTA with TBtrans repeated 200 of our smaller ordered boundaries in PBEsol, on the same structures and by the same formula. Of those, 95 had a guest, and 183 were drawn at random. It gave no result on 2 more. Our DFT code's whole resistance differed from SIESTA's by a median 1.3%, and by at most 20%. In seven null tests, in which the guest was the host's own atom in a shaken supercell, the resistance came within 1.5% of the clean boundary's, and our margin for a real change is twice that. Without the refined run, what the guests add in the main method moved by a median 0.2% of the clean boundary's resistance, and by at most 3%, in 51 cells of 19 cases. A null test at copper's coherent twin was then 3.6% off, so without that run the margin is 7% at a boundary that reflects under a tenth.", "lab_check": "We found no usable measurement of what a known amount of an impurity adds to a boundary's resistance. On elemental metals' clean boundaries this method missed its lab check, as in earlier studies, since real polycrystals resisted up to several times as much.", "the_dilute_site": {"about": "In r²SCAN, PBEsol and RPBE, on r²SCAN's structures, scaled to each method's lattice, at a fixed length and at 0 K. A negative energy favours the boundary over the guest's lowest site in the bulk. In 20 tests, twice the area moved such an energy by about 0.04 eV on average (3 to 6% of the mean size), and by 0.2 eV at most. The lab check above isn't of these energies.", "sort": "an added atom", "distance_from_the_boundary's_plane_A": 1.12, "segregation_energy_eV": {"r²SCAN": -0.01, "PBEsol": 0.0, "RPBE": 0.0}}, "by_coverage": [{"guests_per_nm2": 1.3, "guests'_spacing_along_their_rows_and_between_those_A": [9.4, 8.2], "doubts": ["Some of these results are doubtful; see the notes after them."], "results": {"r²SCAN": {"specific_resistance_fOhm_m2": 0.102, "conductance_per_fOhm_m2": 1.587, "perfect_crystal's_ballistic_conductance_per_fOhm_m2": 1.89, "percent_of_channels_reflected": 16.2, "program's_estimate_of_the_k_sum's_error_in_the_conductance_percent": 0.7}, "PBEsol": {"specific_resistance_fOhm_m2": 0.0997, "conductance_per_fOhm_m2": 1.608, "perfect_crystal's_ballistic_conductance_per_fOhm_m2": 1.91, "percent_of_channels_reflected": 16.0, "program's_estimate_of_the_k_sum's_error_in_the_conductance_percent": 0.6}, "LAK": {"specific_resistance_fOhm_m2": 0.105, "conductance_per_fOhm_m2": 1.557, "perfect_crystal's_ballistic_conductance_per_fOhm_m2": 1.86, "percent_of_channels_reflected": 16.3, "program's_estimate_of_the_k_sum's_error_in_the_conductance_percent": 0.5}, "PBEsol+SOC": {"specific_resistance_fOhm_m2": 0.142, "conductance_per_fOhm_m2": 1.442, "perfect_crystal's_ballistic_conductance_per_fOhm_m2": 1.81, "percent_of_channels_reflected": 20.5, "program's_estimate_of_the_k_sum's_error_in_the_conductance_percent": 0.9}}, "clean_boundary's_specific_resistance_fOhm_m2": {"r²SCAN": 0.0979, "PBEsol": 0.0965, "LAK": 0.0996, "PBEsol+SOC": 0.137}, "added_resistance_fOhm_m2": {"r²SCAN": 0.0043, "PBEsol": 0.0032, "LAK": 0.0049, "PBEsol+SOC": 0.005}, "added_as_percent_of_the_clean": {"r²SCAN": 4, "PBEsol": 3, "LAK": 5, "PBEsol+SOC": 3}, "agreement": "All 4 methods with a value have it raise the resistance, by 3% to 5%.", "in_r²SCAN": {"guest's_neighbours_within_1.25_times_its_shortest_bonds_A": {"Ir": [1.97, 1.97, 1.97, 1.97, 1.97, 1.98]}, "widening_over_the_clean_boundary_A": 0.02, "grains'_slide_from_the_start_A": 0.0, "largest_change_in_a_distance_under_3.5_A_from_the_start_A": 0.01, "guest's_Bader_charge_e": -0.04}, "notes_on_the_results": {"doubts": ["In r²SCAN and PBEsol and LAK and PBEsol+SOC this cell or the clean one lacks the second, refined self-consistent run, so their difference is less sure."]}}, {"guests_per_nm2": 3.12, "guests'_spacing_along_their_rows_and_between_those_A": [4.7, 6.8], "doubts": ["Some of these results are doubtful; see the notes after them."], "results": {"r²SCAN": {"specific_resistance_fOhm_m2": 0.111, "conductance_per_fOhm_m2": 1.564, "perfect_crystal's_ballistic_conductance_per_fOhm_m2": 1.89, "percent_of_channels_reflected": 17.4, "program's_estimate_of_the_k_sum's_error_in_the_conductance_percent": 0.7}, "PBEsol": {"specific_resistance_fOhm_m2": 0.107, "conductance_per_fOhm_m2": 1.588, "perfect_crystal's_ballistic_conductance_per_fOhm_m2": 1.91, "percent_of_channels_reflected": 17.1, "program's_estimate_of_the_k_sum's_error_in_the_conductance_percent": 0.6}, "LAK": {"specific_resistance_fOhm_m2": 0.115, "conductance_per_fOhm_m2": 1.532, "perfect_crystal's_ballistic_conductance_per_fOhm_m2": 1.86, "percent_of_channels_reflected": 17.6, "program's_estimate_of_the_k_sum's_error_in_the_conductance_percent": 0.6}, "PBEsol+SOC": {"specific_resistance_fOhm_m2": 0.15, "conductance_per_fOhm_m2": 1.426, "perfect_crystal's_ballistic_conductance_per_fOhm_m2": 1.82, "percent_of_channels_reflected": 21.4, "program's_estimate_of_the_k_sum's_error_in_the_conductance_percent": 0.7}}, "clean_boundary's_specific_resistance_fOhm_m2": {"r²SCAN": 0.0979, "PBEsol": 0.0965, "LAK": 0.0996, "PBEsol+SOC": 0.137}, "added_resistance_fOhm_m2": {"r²SCAN": 0.0132, "PBEsol": 0.011, "LAK": 0.0153, "PBEsol+SOC": 0.013}, "added_as_percent_of_the_clean": {"r²SCAN": 14, "PBEsol": 11, "LAK": 15, "PBEsol+SOC": 9}, "agreement": "All 4 methods with a value have it raise the resistance, by 9% to 15%.", "in_r²SCAN": {"guest's_neighbours_within_1.25_times_its_shortest_bonds_A": {"Ir": [1.96, 1.97, 1.97, 1.97, 1.98, 1.98]}, "widening_over_the_clean_boundary_A": 0.05, "grains'_slide_from_the_start_A": 0.0, "largest_change_in_a_distance_under_3.5_A_from_the_start_A": 0.04, "guest's_Bader_charge_e": -0.04}, "notes_on_the_results": {"doubts": ["In r²SCAN and PBEsol and LAK and PBEsol+SOC this cell or the clean one lacks the second, refined self-consistent run, so their difference is less sure."]}}, {"guests_per_nm2": 5.21, "guests'_spacing_along_their_rows_and_between_those_A": [4.7, 4.1], "doubts": ["Some of these results are doubtful; see the notes after them."], "results": {"r²SCAN": {"specific_resistance_fOhm_m2": 0.127, "conductance_per_fOhm_m2": 1.525, "perfect_crystal's_ballistic_conductance_per_fOhm_m2": 1.89, "percent_of_channels_reflected": 19.4, "program's_estimate_of_the_k_sum's_error_in_the_conductance_percent": 0.6}, "PBEsol": {"specific_resistance_fOhm_m2": 0.122, "conductance_per_fOhm_m2": 1.551, "perfect_crystal's_ballistic_conductance_per_fOhm_m2": 1.91, "percent_of_channels_reflected": 18.9, "program's_estimate_of_the_k_sum's_error_in_the_conductance_percent": 0.7}, "LAK": {"specific_resistance_fOhm_m2": 0.132, "conductance_per_fOhm_m2": 1.493, "perfect_crystal's_ballistic_conductance_per_fOhm_m2": 1.86, "percent_of_channels_reflected": 19.7, "program's_estimate_of_the_k_sum's_error_in_the_conductance_percent": 0.8}, "PBEsol+SOC": {"specific_resistance_fOhm_m2": 0.162, "conductance_per_fOhm_m2": 1.402, "perfect_crystal's_ballistic_conductance_per_fOhm_m2": 1.82, "percent_of_channels_reflected": 22.8, "program's_estimate_of_the_k_sum's_error_in_the_conductance_percent": 0.7}}, "clean_boundary's_specific_resistance_fOhm_m2": {"r²SCAN": 0.0979, "PBEsol": 0.0965, "LAK": 0.0996, "PBEsol+SOC": 0.137}, "added_resistance_fOhm_m2": {"r²SCAN": 0.0292, "PBEsol": 0.0251, "LAK": 0.0322, "PBEsol+SOC": 0.025}, "added_as_percent_of_the_clean": {"r²SCAN": 30, "PBEsol": 26, "LAK": 32, "PBEsol+SOC": 18}, "agreement": "All 4 methods with a value have it raise the resistance, by 18% to 32%.", "in_r²SCAN": {"guest's_neighbours_within_1.25_times_its_shortest_bonds_A": {"Ir": [1.97, 1.97, 1.97, 1.98, 1.98, 1.98]}, "widening_over_the_clean_boundary_A": 0.09, "grains'_slide_from_the_start_A": 0.0, "largest_change_in_a_distance_under_3.5_A_from_the_start_A": 0.05, "guest's_Bader_charge_e": -0.04}, "notes_on_the_results": {"doubts": ["In r²SCAN and PBEsol and LAK and PBEsol+SOC this cell or the clean one lacks the second, refined self-consistent run, so their difference is less sure."]}}], "the_boundary": {"about": "In r²SCAN, for the clean boundary in the periodic bicrystal. A bond joins atoms within 3.28 Å. An atom is disturbed if its neighbours lie, as a root mean square, over a tenth of the shortest bond from their places in either grain. So small an energy is sensitive to the k-points. ", "lattice_constants_A": [3.845, 3.845, 3.845], "energy_J_m2": 0.236, "excess_volume_A3_per_A2": 0.0, "repeat's_area_A2": 6.4, "the_boundary's_plane_is": "a mirror", "disturbed_atoms_per_nm2": 15.6, "net_bonds_missing_per_nm2": 0.0, "shortest_distances_A": {"bicrystal": {"Ir–Ir": 2.71}, "bulk": {"Ir–Ir": 2.72}}}, "structure_at_5.21_guests_per_nm2": {"guest's_place_among_the_atoms_between_counted_from_0": 15, "repeat_in_the_plane_A": [[4.0782, -2.3546, 0.0], [4.0782, 2.3546, 0.0]], "lower_crystal": {"fills_the_heights_below_A": 3.333, "vectors_A": [[1.3594, -2.3546, 0.0], [2.7188, 0.0, 0.0], [1.3594, -0.7849, 2.2199]], "atoms_A": [["Ir", 0.681, 1.178, 6.662]]}, "atoms_between_A": [["Ir", 3.399, -0.391, 4.443], ["Ir", 6.118, -0.391, 4.443], ["Ir", 0.68, -0.391, 4.443], ["Ir", 4.758, -1.176, 6.664], ["Ir", 2.039, -1.176, 6.664], ["Ir", 3.399, 1.179, 6.664], ["Ir", 2.039, 0.394, 8.885], ["Ir", 4.758, 0.394, 8.889], ["Ir", 3.399, -1.961, 8.889], ["Ir", 3.398, -0.391, 11.088], ["Ir", 6.118, -0.391, 11.088], ["Ir", 0.68, -0.391, 11.088], ["Ir", 4.732, -1.16, 13.323], ["Ir", 3.425, 1.194, 13.323], ["Ir", 6.118, 1.148, 13.323], ["H", 2.038, 0.394, 14.469], ["Ir", 6.118, -0.362, 15.643], ["Ir", 4.734, 1.949, 15.643], ["Ir", 3.424, -0.405, 15.643], ["Ir", 4.758, 0.394, 17.84], ["Ir", 3.399, -1.961, 17.84], ["Ir", 2.04, 0.394, 17.852], ["Ir", 4.757, -1.175, 20.064], ["Ir", 2.04, -1.178, 20.064], ["Ir", 3.401, 1.18, 20.064], ["Ir", 3.4, -0.391, 22.286], ["Ir", 0.68, -0.391, 22.286], ["Ir", 6.118, -0.391, 22.286]], "upper_crystal": {"fills_the_heights_above_A": 23.396, "vectors_A": [[-1.3594, 2.3546, 0.0], [-2.7188, 0.0, 0.0], [-1.3594, 0.7849, 2.2199]], "atoms_A": [["Ir", 0.681, 1.179, 20.066]]}}, "notes_on_the_results": {"doubts": ["In r²SCAN the guest hardly binds to this boundary, if at all, so it wouldn't gather there. Its site lies 1.1 Å from the plane."]}, "run_times": ["r²SCAN relaxation between two leads, in our DFT code, 2 runs (15 to 46 atoms): 10 to 202 s each on 16 vCPUs (AMD EPYC, Intel Xeon 6975P-C).", "r²SCAN relaxation of a bicrystal and its third vector, in our DFT code, 2 runs (144 to 145 atoms): 71 to 564 s each on 32 vCPUs (AMD EPYC 9755, Intel Xeon).", "r²SCAN relaxation between two leads, in our DFT code, 2 runs (76 to 181 atoms): 165 to 1,124 s each on 32 vCPUs (AMD EPYC 9755, Intel Xeon).", "r²SCAN transmission in our DFT code, in which at least one calculation stopped for want of memory: 766 s on 32 vCPUs (AMD EPYC).", "r²SCAN transmission in our DFT code (277 atoms): 943 s on one H100.", "PBEsol transmission in our DFT code, in which at least one calculation stopped for want of memory (277 atoms): 649 s on 32 vCPUs (AMD EPYC).", "PBEsol transmission in our DFT code (277 atoms): 671 s on one H100.", "LAK transmission in our DFT code, in which at least one calculation stopped for want of memory: 470 s on 32 vCPUs (AMD EPYC).", "LAK transmission in our DFT code (277 atoms): 878 s on one H100.", "transmission in our DFT code, with no result as it ran out of memory: 205 s on one H100.", "PBEsol+SOC transmission in our DFT code, in which at least one calculation stopped for want of memory: 2 s on 32 vCPUs (AMD EPYC).", "PBEsol+SOC transmission in our DFT code, 2 runs (116 to 277 atoms): 751 to 7,571 s each on one H100.", "r²SCAN transmission in our DFT code, 2 runs (23 to 70 atoms): 168 to 2,458 s each on 16 vCPUs (Intel Xeon 6975P-C).", "PBEsol transmission in our DFT code, 2 runs (23 to 70 atoms): 214 to 2,914 s each on 16 vCPUs (AMD EPYC 9755).", "LAK transmission in our DFT code, 2 runs (23 to 70 atoms): 182 to 3,296 s each on 16 vCPUs (Intel Xeon 6975P-C, Intel Xeon Platinum 8488C).", "PBEsol+SOC transmission in our DFT code, 2 runs (23 to 70 atoms): 345 to 7,994 s each on 32 vCPUs (AMD EPYC 9755).", "r²SCAN relaxation of a bicrystal and its third vector, in our DFT code, 4 runs (36 to 61 atoms): 13 to 161 s each on 16 vCPUs (Intel Xeon 6975P-C).", "r²SCAN transmission in our DFT code (116 atoms): 5,045 s on 32 vCPUs (AMD EPYC 9755).", "PBEsol transmission in our DFT code (116 atoms): 3,740 s on 32 vCPUs (AMD EPYC 9755).", "LAK transmission in our DFT code (116 atoms): 2,094 s on 32 vCPUs (AMD EPYC)."]}